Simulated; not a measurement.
{"title": "HCl splitting its H–Cl bond, from starts over InCl and As, on bare InAs(110) (after 1 HCl)", "sort": "a cation's further halogenation", "process": "chemical etching, by neutral molecules or atoms in a vacuum, with no ions, light or solvent", "equation": "*InCl + HCl(g) → *InCl–Cl + H (on 1 As), where Cl63 is shared with In50", "notation": "A star marks an atom that is bound to the rest of the solid, a dot a dangling bond, and (g) one molecule or atom in the gas. A cation is written with every halogen that touches it, shared ones included, and without its other anions, so that isn't its valence.", "surface": "bare InAs(110). The surface had already been through *In + *As + HCl(g) → *In–Cl + *As–H. Each earlier step gave the lowest such product that a search found, whatever its barrier.", "molecules": ["HCl, hydrogen chloride"], "series": [{"series": "A molecule parts over two of the surface's atoms (the etchant: HCl; the proton's relay: none; the earlier steps: 1 × HCl on one cation; the atoms to which its halves are drawn: a cation and As)", "what_changes": "the surface and its site", "here": "bare InAs(110); In and As"}, {"series": "A molecule parts over two of the surface's atoms (the etchant: HCl; the proton's relay: none; the surface: bare InAs(110); the atoms to which its halves are drawn: In and As; the earlier steps' gas: HCl)", "what_changes": "the number of earlier steps on that atom", "here": "1"}, {"series": "A molecule parts over two of the surface's atoms (the etchant: HX; the proton's relay: none; the surface: bare InAs(110); the earlier steps: 1 × HX on one In; the atoms to which its halves are drawn: In and As)", "what_changes": "the halogen X", "here": "Cl"}], "method": {"slab": "The slab was cut from the bulk crystal, with 5 atomic layers and a bare, relaxed back. The lowest 2 are held. For this record DFT relaxed all but the 24 held atoms of the slab's 62 (In₃₀As₃₀HCl), in a periodic cell of 12.90 by 12.16 Å at 90° (1.57 nm²) that is 25 Å high. The cell's sides and the held atoms' places were set beforehand, with our DFT code, another plane-wave PAW code.", "dft": "Plane-wave PAW DFT in VASP 6.6.1, with a cutoff of 500 eV, a 2×2 mesh of k-points shifted from Γ by 0.5 and 0.5 of a step, Gaussian smearing of 0.01 eV and a dipole correction. Each gas is one molecule in a box, at the same cutoff. The PAW datasets are VASP's As_GW, As_d, Cl_h, H_GW and In_d, whose projectors are applied in real space on slabs. Of an element's two, the one with the d shell as valence is for its atoms in the bonds that the search named, those that leave, those bound to N, O or F before the step, and a gas's. Structures were converged on r²SCAN+rVV10's own forces, to 0.03 eV/Å unless a doubt says otherwise, by our optimiser, in which a learned potential only chooses the next point. Each energy is then a single point from a fresh start, with its total moment held at a whole number. Where a closed shell on a slab had orbitals that polarise easily, or a narrow gap, a start with opposed moments was tried too, and a triplet if that won, if the gap was narrow or, in r²SCAN+rVV10, if one atom had filled and empty levels close together. A molecule with a small gap was tried at other total moments. Other methods began from r²SCAN+rVV10's moments, and on a slab kept an open shell's total. The lowest state is given, and that search can miss a lower one. The values in HSE06-D3(BJ), rev-vdW-DF2 and RPBE are such single points on r²SCAN+rVV10's structures, and not those methods' own minima or saddles. RPBE has no dispersion term, so can put a state that dispersion binds, as it does a large adsorbed molecule, far too high. Short launches in RPBE start each run, seed its spins, and print the charges of r²SCAN+rVV10's orbitals, which they then hold still. Their energies and forces, of which VASP can warn, aren't used. HSE06's exact exchange is on VASP's coarser grid (PRECFOCK = Fast), which by an estimate puts about 1% of such cases off by 0.02 to 0.05 eV, or over 10% of a small value.", "search": "Paths were searched with the potential PET-MAD (PET-MAD-S 1.6, learned from r²SCAN without spin), with D3(BJ) added. From 4 choices of reacting atoms it relaxed 101 poses with the bonds half made, tried to climb from 12 of them to saddles, and drove the bonds from 10 other starts, and found 16 paths, repeats included. The choices were of these sorts: over two bonded atoms; over two atoms that aren't bonded. 4 of the lowest paths were then tried in DFT. The record gives one that runs downhill from the gas if there is one, and otherwise the lowest, preferring those without side reactions. Each saddle has a negative curvature in DFT, and was followed down on both sides. A lower path, or another reaction altogether, may exist. Any barrier between the gas and the path's start wasn't searched for in DFT. Beside those counts, a second search from 28 new starts, with another learned potential, offered DFT one further path. The path that is given came from it.", "zero_point_terms": "They are harmonic, from the vibrations of 10 atoms at and around the reacting bonds, with all the others held. DFT's are from central differences of 0.03 Å, which soften the turning of an X–H, so that a free H₂'s or HF's reads up to about 200i cm⁻¹. "}, "known_errors": ["This sort of step hasn't been checked against measurements. Where 17 saddles from the same search were set against experiments, mostly for small molecules on silicon and metals, r²SCAN+rVV10's energy from the gas was off by 0.38 eV on average (70% of their mean size), and too low in 16. These checks, and any counts of repeated searches, are from calculations in our DFT code, another code. The quickest 26 of 28 steps that were searched afresh in both codes had the same sort of outcome, though in one a search found only a part of the path. Their r²SCAN+rVV10 barriers and other energies differed by a mean 0.018 eV (under 2%), and by at most 0.05 eV but for two reaction energies (0.13 and 0.28 eV), whose searches probably found different products. The other 2 weren't compared.", "In a random 44 steps with a whole barrier, a harder search from another seed moved that by a mean 0.04 eV (3%), and lowered no highest saddle by over 0.05 eV, but in two it found only a barrier 0.3 or 0.5 eV (5 or 48%) higher. Of eight with a partial or stray path, it lowered one by 1.05 eV (75% of those barriers' mean). Of 11 with no barrier, it gave a saddle in one. ", "Energies are electronic ones, extrapolated to no smearing, with no zero-point, thermal or entropy terms and no spin–orbit coupling. They hold for this slab and coverage, and the slab's size wasn't varied for this case.", "A surface that earlier steps prepared may not be in its lowest form. "], "doubts": ["Some of these results are doubtful; see the notes after them."], "reacting_bonds": {"mechanism_searched": "The molecule's Cl goes to In. Its H is drawn towards As, but may end elsewhere.", "site_and_mechanism": "over two bonded atoms", "bonds_to_form": ["In49–Cl63"], "bonds_to_break": ["Cl63–H64"], "pairs_that_the_search_drew_together": ["As59–H64"], "bonds_free_to_break_or_stay": ["In49–As59"]}, "outcome": "Two saddles were found on the path. On its path the gas has already split at other atoms by intermediate 1, at -1.10 eV in r²SCAN+rVV10, and the way on to the named cation is uphill.", "values": [{"quantity": "barrier", "definition": "The energy of saddle 2 less that of intermediate 1. It's the path's largest rise from a minimum to a later saddle.", "eV": {"r²SCAN+rVV10": 0.71, "HSE06-D3(BJ)": 0.83, "rev-vdW-DF2": 0.6, "RPBE": 0.58}, "agreement": "The slab's 3 methods with dispersion span 0.23 eV, or 32% of r²SCAN+rVV10's value.", "zero_point_term_to_add_eV": {"r²SCAN+rVV10": 0.0}}, {"quantity": "saddle's energy from the gas", "definition": "The energy of saddle 2 less that of the reactants apart. It's negative where the saddle lies below the gas's level.", "eV": {"r²SCAN+rVV10": -0.39, "HSE06-D3(BJ)": -0.31, "rev-vdW-DF2": -0.34, "RPBE": 0.01}, "agreement": "The slab's 3 methods with dispersion agree on the sign, and span 0.08 eV, or 21% of r²SCAN+rVV10's value.", "zero_point_term_to_add_eV": {"r²SCAN+rVV10": 0.04}}, {"quantity": "reverse barrier", "definition": "The energy of saddle 1 less that of intermediate 1. It's the largest such rise on the way back from the path's end.", "eV": {"r²SCAN+rVV10": 0.54, "HSE06-D3(BJ)": 0.6, "rev-vdW-DF2": 0.46, "RPBE": 0.49}, "agreement": "The slab's 3 methods with dispersion span 0.14 eV, or 26% of r²SCAN+rVV10's value.", "zero_point_term_to_add_eV": {"r²SCAN+rVV10": -0.07}}, {"quantity": "adsorption energy", "definition": "The energy of the adsorbed complex less that of the reactants apart. It's negative where the gas binds, before it reacts. Only places near the reacting sites were searched.", "eV": {"r²SCAN+rVV10": -0.75, "HSE06-D3(BJ)": -0.72, "rev-vdW-DF2": -0.68, "RPBE": -0.2}, "agreement": "The slab's 3 methods with dispersion agree on the sign, and span 0.07 eV, or 9% of r²SCAN+rVV10's value. RPBE, without dispersion, has the same sign as r²SCAN+rVV10.", "zero_point_term_to_add_eV": {"r²SCAN+rVV10": 0.02}}, {"quantity": "reaction energy", "definition": "The energy of the path's end less that of the reactants apart. It's negative where the step releases energy. The product is the minimum in which this path ends, and may not be the lowest.", "eV": {"r²SCAN+rVV10": -0.47, "HSE06-D3(BJ)": -0.33, "rev-vdW-DF2": -0.42, "RPBE": -0.15}, "agreement": "The slab's 3 methods with dispersion agree on the sign, and span 0.14 eV, or 30% of r²SCAN+rVV10's value. RPBE, without dispersion, has the same sign as r²SCAN+rVV10.", "zero_point_term_to_add_eV": {"r²SCAN+rVV10": 0.05}}], "rate_constants": {"about": "log₁₀ of rates in s⁻¹ over one saddle at one site, by harmonic transition-state theory. Each takes its method's energies, and r²SCAN+rVV10's quantum vibrations of the atoms that the zero-point terms cover, with those under 50 cm⁻¹ raised to that. The spread is that of the methods with dispersion. It isn't the whole error, since tunnelling, other paths, anharmonic motion and the other atoms' entropy are left out. None is given where a barrier is too low for the theory, or from a molecule that the method binds by under 3kT. They haven't been checked against measurements, and aren't rates of growth or etching.", "tables": [{"of": "From the gas over saddle 2. It's for a free site and an ideal gas at 1 Torr, and holds while adsorbed molecules mostly desorb again. None is given where they would mostly fill the site.", "rates": [{"celsius": 600, "log10_per_second": {"r²SCAN+rVV10": 4.7, "HSE06-D3(BJ)": 4.2, "rev-vdW-DF2": 4.3, "RPBE": 2.3}, "spread_in_decades": 0.5}]}, {"of": "From intermediate 1 over saddle 2.", "rates": [{"celsius": 25, "log10_per_second": {"r²SCAN+rVV10": 0.4, "HSE06-D3(BJ)": -1.7, "rev-vdW-DF2": 2.2, "RPBE": 2.5}, "spread_in_decades": 3.9}, {"celsius": 250, "log10_per_second": {"r²SCAN+rVV10": 5.5, "HSE06-D3(BJ)": 4.3, "rev-vdW-DF2": 6.6, "RPBE": 6.7}, "spread_in_decades": 2.3}, {"celsius": 600, "log10_per_second": {"r²SCAN+rVV10": 8.2, "HSE06-D3(BJ)": 7.5, "rev-vdW-DF2": 8.9, "RPBE": 9.0}, "spread_in_decades": 1.4}]}, {"of": "Backwards from intermediate 1 over saddle 1.", "rates": [{"celsius": 25, "log10_per_second": {"r²SCAN+rVV10": 4.3, "HSE06-D3(BJ)": 3.3, "rev-vdW-DF2": 5.7, "RPBE": 5.2}, "spread_in_decades": 2.4}, {"celsius": 250, "log10_per_second": {"r²SCAN+rVV10": 7.7, "HSE06-D3(BJ)": 7.1, "rev-vdW-DF2": 8.5, "RPBE": 8.2}, "spread_in_decades": 1.4}, {"celsius": 600, "log10_per_second": {"r²SCAN+rVV10": 9.6, "HSE06-D3(BJ)": 9.2, "rev-vdW-DF2": 10.0, "RPBE": 9.9}, "spread_in_decades": 0.8}]}]}, "states": {"about": "All of these are r²SCAN+rVV10's, unless a key names another method. An atom's number is its place in the cell, and a bonded neighbour is any atom within about 1.3 times the sum of the covalent radii, which at a saddle can be a mere contact. Energies count from the surface before the step, with any arriving gas far away. An imaginary wavenumber is from DFT's curvature along a direction that the optimiser's model gave, so its size is roughly a lower limit. Stiff vibrations are the harmonic ones above 1300 cm⁻¹, of the atoms around the reacting bonds alone. A slab's gap and edges are those of the whole thin slab at its k-points, surface states and underside included, so they aren't the material's own. Those points omit Γ, so they can overstate even the slab's gap, and serve only to compare states. Where a molecule has no bound empty level, its LUMO is a state of its box. The dipole is the whole cell's, and is positive where its positive end is on top. Bader's charges are from VASP's smooth valence density, in basins that critic2 found, and in tests lay up to 0.23 e from those of our DFT code (about 6% of Si's, and 10% of H's). ", "in_order": [{"state": "the surface before the step", "is": "a minimum", "lengths_Å": {"In49–As59": 2.61}, "stiff_vibrations_per_cm": [2212], "bonded_neighbours_Å": {"In49": "Cl61 2.39, As59 2.61, As43 2.63, As55 2.73", "As59": "In53 2.59, In49 2.61, In38 2.64"}, "bader_charges_e": {"In49": 1.0, "As59": -0.63}, "gap_eV": {"r²SCAN+rVV10": 1.71, "HSE06-D3(BJ)": 2.03}, "band_edges_from_the_vacuum_eV": {"r²SCAN+rVV10": {"highest_filled": -5.68, "lowest_empty": -3.97}, "HSE06-D3(BJ)": {"highest_filled": -5.83, "lowest_empty": -3.79}}, "dipole_e_Å": -0.25}, {"state": "the arriving gas", "is": "a molecule of HCl", "lengths_Å": {"Cl63–H64": 1.28}, "stiff_vibrations_per_cm": [2979], "bonded_neighbours_Å": {"Cl63": "H64 1.28", "H64": "Cl63 1.28"}, "bader_charges_e": {"Cl63": -0.3, "H64": 0.3}, "homo_lumo_gap_eV": {"r²SCAN+rVV10": 7.79, "HSE06-D3(BJ)": 8.3}}, {"state": "the adsorbed complex", "is": "a minimum off the path, the lowest that was found with the gas whole, which may lie at another site", "energy_eV": -0.75, "lengths_Å": {"Cl63–H64": 1.41, "Cl63–In53": 2.73, "H64–Cl61": 1.81}, "stiff_vibrations_per_cm": [1513, 2209], "bonded_neighbours_Å": {"In53": "As59 2.61, As47 2.64, As57 2.64, Cl63 2.73", "Cl61": "In49 2.50", "Cl63": "H64 1.41, In53 2.73", "H64": "Cl63 1.41"}, "bader_charges_e": {"In53": 0.84, "Cl61": -0.6, "Cl63": -0.48, "H64": 0.42, "sum over the atoms from the gas": -0.06}, "gap_eV": {"r²SCAN+rVV10": 1.72, "HSE06-D3(BJ)": 2.04}, "dipole_e_Å": -0.14, "other_bonds_since_the_reactants": "In53–Cl63 formed"}, {"state": "the path's start", "is": "a minimum", "energy_eV": -0.57, "lengths_Å": {"In49–Cl63": 4.7, "Cl63–H64": 1.36, "As59–H64": 2.17, "In49–As59": 2.61}, "other_bonds_since_the_reactants": "In50–Cl63 formed"}, {"state": "saddle 1", "is": "a saddle", "energy_eV": -0.56, "lengths_Å": {"In49–Cl63": 4.64, "Cl63–H64": 1.5, "As59–H64": 1.89, "In49–As59": 2.61}, "angles_deg": {"H64–Cl63–In49": 39, "As59–In49–Cl63": 46}, "stiff_vibrations_per_cm": [2224], "bonded_neighbours_Å": {"In49": "Cl61 2.38, As59 2.61, As43 2.62, As55 2.69", "As59": "H64 1.89, In49 2.61, In53 2.62, In38 2.64", "Cl63": "H64 1.50, In50 2.75", "H64": "Cl63 1.50, As59 1.89"}, "bader_charges_e": {"In49": 1.03, "As59": -0.69, "Cl63": -0.49, "H64": 0.27, "sum over the atoms from the gas": -0.22}, "gap_eV": {"r²SCAN+rVV10": 1.71, "HSE06-D3(BJ)": 2.04}, "dipole_e_Å": -0.33, "other_bonds_since_the_reactants": "In50–Cl63 formed"}, {"state": "intermediate 1", "is": "a minimum", "energy_eV": -1.1, "lengths_Å": {"In49–Cl63": 4.78, "Cl63–H64": 3.12, "As59–H64": 1.51, "In49–As59": 2.65}, "stiff_vibrations_per_cm": [2211, 2240], "bonded_neighbours_Å": {"In49": "Cl61 2.36, As43 2.61, As59 2.65, As55 2.65", "As59": "H64 1.51, In53 2.63, In49 2.65, In38 2.67", "Cl63": "In50 2.43", "H64": "As59 1.51"}, "bader_charges_e": {"In49": 1.07, "As59": -0.33, "Cl63": -0.67, "H64": -0.16, "sum over the atoms from the gas": -0.83}, "gap_eV": {"r²SCAN+rVV10": 1.71, "HSE06-D3(BJ)": 2.04}, "dipole_e_Å": -0.48, "other_bonds_since_the_reactants": "In50–Cl63 formed"}, {"state": "saddle 2", "is": "a saddle", "energy_eV": -0.39, "lengths_Å": {"In49–Cl63": 2.89, "Cl63–H64": 3.15, "As59–H64": 1.51, "In49–As59": 2.59}, "angles_deg": {"H64–Cl63–In49": 64, "As59–In49–Cl63": 84}, "stiff_vibrations_per_cm": [2194, 2222], "bonded_neighbours_Å": {"In49": "Cl61 2.34, Cl63 2.89, As59 2.59, As55 2.59", "As59": "H64 1.51, In49 2.59, In53 2.63, In38 2.66", "Cl63": "In50 2.62, In49 2.89", "H64": "As59 1.51"}, "bader_charges_e": {"In49": 1.18, "As59": -0.3, "Cl63": -0.69, "H64": -0.19, "sum over the atoms from the gas": -0.88}, "gap_eV": {"r²SCAN+rVV10": 1.68, "HSE06-D3(BJ)": 2.0}, "dipole_e_Å": -0.39, "other_bonds_since_the_reactants": "In50–Cl63 formed, and As43–In49 parted"}, {"state": "the path's end", "is": "a minimum", "energy_eV": -0.47, "lengths_Å": {"In49–Cl63": 2.56, "Cl63–H64": 3.38, "As59–H64": 1.52, "In49–As59": 2.62}, "stiff_vibrations_per_cm": [2172, 2200], "bonded_neighbours_Å": {"In49": "Cl61 2.34, Cl63 2.56, As59 2.62, As55 2.62", "As59": "H64 1.52, In49 2.62, In53 2.66, In38 2.67", "Cl63": "In49 2.56, In50 2.71", "H64": "As59 1.52"}, "bader_charges_e": {"In49": 1.24, "As59": -0.32, "Cl63": -0.65, "H64": -0.21, "sum over the atoms from the gas": -0.86}, "gap_eV": {"r²SCAN+rVV10": 1.62, "HSE06-D3(BJ)": 1.94}, "dipole_e_Å": -0.37, "other_bonds_since_the_reactants": "In50–Cl63 formed, and As43–In49 parted"}]}, "structures": {"about": "Positions in Å of the reacting groups and the atoms that hold them, with the vacuum along +z. The minima and saddles are r²SCAN+rVV10's. The slab is periodic in its plane, so two bonded atoms may be printed a cell apart.", "the path's start": "In38 2.19 2.97 12.75; As43 4.29 -1.53 12.72; In49 4.11 0.02 14.83; In50 4.25 6.40 14.57; In53 0.00 0.45 14.47; As55 6.44 1.38 14.70; As59 2.17 1.76 15.09; Cl61 4.32 -1.39 16.74; Cl63 4.00 4.37 16.60; H64 3.18 3.44 16.04", "saddle 1": "In38 2.21 2.99 12.69; As43 4.30 -1.55 12.72; In49 4.17 -0.01 14.83; In50 4.22 6.32 14.65; In53 -0.02 0.46 14.48; As55 6.46 1.40 14.70; As59 2.21 1.72 15.01; Cl61 4.34 -1.38 16.76; Cl63 3.78 4.31 16.48; H64 2.94 3.22 15.89", "saddle 2": "In38 2.17 3.12 12.50; As43 4.30 -1.27 13.11; In49 4.30 1.14 15.62; In50 4.31 6.10 14.75; In53 -0.25 0.20 14.34; As55 6.67 1.62 14.70; As59 1.94 1.63 14.69; Cl61 4.30 0.01 17.67; Cl63 4.31 3.96 16.25; H64 1.49 2.66 15.69", "the path's end": "In38 2.18 3.10 12.53; As43 4.30 -1.27 13.08; In49 4.31 1.67 15.99; In50 4.31 6.23 14.70; In53 -0.21 0.22 14.37; As55 6.63 1.64 14.78; As59 1.99 1.65 14.77; Cl61 4.30 0.57 18.06; Cl63 4.31 4.19 16.48; H64 1.38 2.74 15.63"}, "notes_on_the_results": {"doubts": ["One of the potential's lowest adsorbed complexes reacted as DFT relaxed it, by this step or another, so there may be a way with no barrier."]}, "run_times": ["search for the lowest product with the learned potential PET-MAD and D3(BJ), 2 runs (62 to 64 atoms): 128 to 131 s each on 16 vCPUs (AMD EPYC).", "r²SCAN+rVV10 relaxation in VASP, with the learned potential PET-MAD choosing the steps, 7 runs (60 to 64 atoms): 614 to 1,743 s each on 32 vCPUs (AMD EPYC, Intel Xeon).", "r²SCAN+rVV10 single point in VASP, after a rough start in RPBE, 12 runs (60 to 64 atoms): 1,044 to 1,834 s each on 32 vCPUs (AMD EPYC, Intel Xeon).", "r²SCAN+rVV10 relaxation of a molecule in VASP, with the learned potential PET-MAD choosing the steps (2 atoms): 57 s on 8 vCPUs (AMD EPYC).", "r²SCAN+rVV10 single point of a molecule in VASP, after a rough start in RPBE (2 atoms): 91 s on 8 vCPUs (AMD EPYC).", "relaxations with the learned potential PET-MAD and D3(BJ) (62 atoms): 86 s on 8 vCPUs (AMD EPYC).", "search for the step's paths with the learned potential PET-MAD and D3(BJ) (64 atoms): 1,645 s on 16 vCPUs (AMD EPYC).", "starts for a second search with the learned potential PET-MAD and D3(BJ) (64 atoms): 128 s on 8 vCPUs (Intel Xeon).", "searches for saddles and their ends with a learned potential, and not DFT (64 atoms): 16 s on one shared H100.", "single points on a second search's paths with the learned potential PET-MAD and D3(BJ) (64 atoms): 28 s on 4 vCPUs (AMD EPYC).", "r²SCAN+rVV10 search for saddles and their ends in VASP, with the learned potential PET-MAD choosing the steps (64 atoms): 17,114 s on 32 vCPUs (Intel Xeon).", "rev-vdW-DF2 single point of a molecule in VASP, after a rough start in RPBE (2 atoms): 48 s on 8 vCPUs (AMD EPYC).", "RPBE single point of a molecule in VASP, after a rough start in RPBE (2 atoms): 26 s on 8 vCPUs (AMD EPYC).", "HSE06-D3(BJ) single point of a molecule in VASP, after a rough start in RPBE (2 atoms): 37 s on 8 vCPUs (AMD EPYC).", "rev-vdW-DF2 single point in VASP, after a rough start in RPBE, 6 runs (62 to 64 atoms): 560 to 1,658 s each on 32 vCPUs (AMD EPYC, Intel Xeon).", "RPBE single point in VASP, after a rough start in RPBE, 6 runs (62 to 64 atoms): 557 to 733 s each on 32 vCPUs (AMD EPYC, Intel Xeon).", "HSE06-D3(BJ) single point in VASP, after a rough start in RPBE, 6 runs (62 to 64 atoms): 9,534 to 21,074 s each on 32 vCPUs (AMD EPYC, Intel Xeon).", "r²SCAN+rVV10 force constants by finite differences in VASP, 6 runs (62 to 64 atoms): 9,500 to 13,928 s each on 32 vCPUs (AMD EPYC, Intel Xeon).", "r²SCAN+rVV10 force constants by finite differences in VASP (2 atoms): 359 s on 8 vCPUs (AMD EPYC)."]}